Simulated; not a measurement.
{"formula": "RbLiZn3O4", "space_group": "Cm", "property": "refractive index and optical absorption", "method": {"name": "r²SCAN by independent particles, moved to HSE06's gap, without excitons, local fields, phonons or spin–orbit coupling", "program": "dft", "known_error": "In our tests on 54 crystals with direct gaps over 1.2 eV, it missed the refractive index measured below the gap by 3% on average, while Abbe numbers were about a quarter too high, and absorption near the edge was often only half the measured."}, "notes": ["The onsets share the error of HSE06's gap. In our tests on 31 oxides and halides of Zn, Cd, Ga, In, Ge, Sn or Sb, HSE06's gap was nearly always narrower than the measured one, by 0.55 eV on average.", "The remaining notes are on the crystal's structure and ground state.", "The gap of an oxide of Zn, Cd, In or tetravalent Sn in r²SCAN is often half the real one."], "values": {"refractive_index_at_long_wavelengths": 1.85, "electronic_permittivity": 3.43, "refractive_index_at_589_nm": 1.9, "refractive_index_at_589_nm_by_polarisation": {"at 19° from c": 1.88, "along b": 1.9, "at 63° from a": 1.92}, "birefringence_at_long_wavelengths": 0.039, "birefringence_at_589_nm": 0.047, "abbe_number": 23, "onset_of_direct_absorption_at_1_per_μm_eV": 3.45, "onset_above_band_gap_eV": 0.02, "onset_of_direct_absorption_at_10_per_μm_eV": 4.21, "direct_absorption_at_589_nm_per_μm": 0, "efficiency_of_an_ideal_solar_cell_0.5_μm_thick_by_direct_absorption_percent": 1.5}, "structure": {"cell": {"a": 11.563, "b": 3.375, "c": 8.158, "beta": 134.51}, "sites": [["Rb", "2a", 0, 0, 0], ["Li", "2a", 0.1829, 0, 0.8057], ["Zn", "2a", 0.3829, 0, 0.5567], ["Zn", "2a", 0.6364, 0, 0.4643], ["Zn", "2a", 0.8072, 0, 0.1599], ["O", "2a", 0.238, 0, 0.6252], ["O", "2a", 0.4084, 0, 0.1867], ["O", "2a", 0.6108, 0, 0.8232], ["O", "2a", 0.7809, 0, 0.3742]], "relaxed_in": "r²SCAN", "starting_structure": "a calculated one, made by putting other elements into a structure from the Materials Project or the Crystallography Open Database and relaxing it with the learned potential PET-OMat"}, "ground_state": {"method": "r²SCAN", "program": "dft", "energy_above_hull_meV_per_atom": 6, "magnetic_order": "none"}, "notes_on_the_results": {"notes": ["Every transition is moved up by 1.15 eV, which makes the least direct gap 3.43 eV, as in HSE06. That is also its band gap.", "The transition across r²SCAN's least direct gap, at Γ, is allowed: its Kane energy 2|p|²/m is 3.29 eV, as a mean over polarisations. That is summed over the 2 transitions within about 0.03 eV of the lowest.", "Some polarisation reaches 1 per μm at 3.43 eV, and at 3.66 eV all of them do, a spread of 0.22 eV. The first polarisation lies at 63° from a and the last at 18° from c, 90° apart.", "Up to 10 eV, the mean ε₂, smoothed by 0.1 eV, has peaks of 1.4 at 5.5 eV and 2.6 at 8.5 eV."]}, "run_times": {"this_property": ["HSE06 single point with band energies (9 atoms, 81 k-points, bands at 4 k-points): 14 s on 16 vCPUs (AMD EPYC).", "r²SCAN single point with independent-particle optics (9 atoms, 160 k-points, 80-point k-mesh for the optics, 62 bands, k·p interpolation between the k-points): 45 s on 4 vCPUs (AMD EPYC).", "r²SCAN single point with independent-particle optics (9 atoms, 160 k-points, 1 k-point for the optics, 14 empty bands): 23 s on 4 vCPUs (AMD EPYC).", "Together these used 8.3 vCPU-minutes."]}}